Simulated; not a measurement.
{"material": "amorphous P₁₁Ge₆Te₈₃", "family": "selector and phase-change alloys", "design": {"base": "Te", "second": "Ge", "second_percent": 6, "third": "P", "third_percent": 11, "fourth": null, "fourth_percent": 0}, "nominal_atomic_percent": {"Ge": 6.0, "P": 11.0, "Te": 83.0}, "method": "One cell of this glass, which learned potentials quenched from the melt and DFT then relaxed. One cell's values scatter about the glass's. The melts were cooled under a load, which was chosen to bring six trial glasses near their measured densities. So fast a quench leaves more disorder than a real glass has, and the composition may really crystallise or unmix. VASP then calculated the cells in r²SCAN+rVV10 at one k-point, without spin. A cell counts as relaxed if no force is over 0.15 eV/Å. A learned potential proposes how the ions follow a strain or a field, and directions in which it slides are pinned. That can leave one cell's modulus a fifth too high. The moduli are Voigt's averages, an upper bound. Neighbours are counted within 0.4 Å of the sum of their covalent radii but not across four-membered rings, and their means are over the atoms. The mean bond length averages each kind of bond's median. The formation energy is from the elements' crystals and molecules, whose runs had their own cutoff and k-meshes, with no correction. The electrons' responses are plain r²SCAN's. The spectrum is of independent electrons on a finer mesh, with the empty bands raised by HSE06's shift. Tauc's line is fitted where α is 100,000 to 400,000 per cm. The index is at 1550 nm, from that spectrum alone. The index leaves out the defects' absorption, below the Tauc gap or under 0.25 eV in r²SCAN. A nearly gapless cell's index can be a fifth from the others'.", "check_against_measurements": {"summary": "Against measurements on chalcogenide films and glasses, this method's mean error, and its root-mean-square error in a change, were: density 3% low and 4% (32 cases, and 1 with no value); Young's modulus 14% low and 20% (32 cases); index 7% high and 11% (18 cases); dielectric constant κ 4% high and 24% (8 cases, and 2 with no value); Tauc gap 22% low and 29% (27 cases). Over amorphous materials of all sorts, they were 1% high and 2% for 50 bond lengths, and 1% high and 13% for 53 coordination numbers. Between like materials the Tauc gap did no better than predicting no change. There were too few cases to judge dielectric constant κ. No formation energy or thermal conductivity was compared.", "properties": {"density": {"bar": "met", "least_change_taken_as_resolved": "10%"}, "Young's modulus": {"bar": "missed, with an error in a change of 20%, against a bar of 13% and 44% for predicting no change", "least_change_taken_as_resolved": "22%"}, "refractive index": {"bar": "missed, with an error in a change of 11%, against a bar of 3.5% and 22% for predicting no change", "least_change_taken_as_resolved": "13%"}, "mean bond length": {"bar": "missed, with an error in a change of 2.7% among films, against a bar of 2% and 22% for predicting no change", "least_change_taken_as_resolved": "4%"}, "mean coordination number": {"bar": "missed, with an error in a change of 13% (15% among films), against a bar of 10% and 69% for predicting no change", "least_change_taken_as_resolved": "17%"}}, "failed": {"Tauc gap, between like materials": "an error in a change of 29%, against a bar of 9% and 24% for predicting no change"}}, "atoms_in_the_cell": {"Ge": 6, "P": 12, "Te": 86}, "density_g_per_cm3": 5.429, "youngs_modulus_gpa": 19.654, "mean_coordination": 2.404, "mean_bond_length_angstrom": 2.72, "formation_energy_ev_per_atom": 0.124, "refractive_index": 5.116, "tauc_gap_ev": 0.496, "bulk_modulus_gpa": 17.039, "shear_modulus_gpa": 7.514, "hse06_gap_between_levels_at_gamma_ev": 0.357, "failures": ["It gave no response to a field. Its gap in r²SCAN is under 0.25 eV, which is too narrow for a finite field."], "structure_from_the_learned_potential": {"cubic_cell_side_angstrom": 15.079, "positions_angstrom": {"Ge": [[11.808, 12.132, 13.207], [14.591, 1.317, 1.965], [4.808, 1.209, 6.437], [12.315, 9.969, 12.176], [8.077, 9.942, 12.231], [5.273, 8.674, 3.598]], "P": [[2.368, 10.342, 10.103], [6.138, 1.641, 1.121], [0.044, 4.758, 11.122], [12.707, 5.894, 9.034], [4.893, 1.954, 2.96], [3.51, 6.984, 10.022], [1.968, 8.298, 10.961], [0.516, 7.573, 9.403], [1.916, 5.885, 8.91], [7.614, 3.139, 1.856], [14.011, 6.605, 10.651], [6.469, 4.992, 1.454]], "Te": [[10.383, 2.009, 7.427], [1.51, 2.92, 1.3], [2.863, 13.318, 14.414], [9.587, 3.996, 4.372], [0.296, 13.979, 2.678], [9.489, 12.007, 14.254], [3.172, 3.248, 6.323], [6.513, 8.899, 10.184], [6.677, 1.48, 4.655], [9.962, 14.24, 5.826], [14.06, 14.697, 7.021], [11.266, 4.501, 10.46], [13.578, 12.012, 0.036], [2.383, 6.718, 6.532], [4.354, 11.183, 11.438], [3.723, 5.386, 12.038], [11.633, 13.358, 7.895], [1.122, 2.158, 13.428], [12.434, 6.456, 1.979], [11.149, 5.969, 5.565], [13.892, 1.325, 9.334], [12.754, 13.922, 3.852], [8.013, 3.452, 7.868], [6.349, 0.927, 8.566], [5.077, 4.741, 7.974], [1.306, 1.005, 5.34], [2.642, 14.483, 10.396], [1.514, 9.526, 4.453], [3.247, 14.235, 6.156], [1.558, 1.819, 9.652], [13.517, 9.125, 14.364], [11.215, 8.944, 2.007], [12.408, 8.833, 7.267], [3.979, 7.587, 1.584], [9.335, 3.443, 0.047], [4.253, 10.925, 4.406], [6.734, 13.018, 2.22], [13.651, 9.728, 3.307], [4.153, 0.911, 12.7], [5.138, 13.299, 8.813], [12.526, 13.946, 11.498], [13.756, 10.326, 10.047], [8.522, 2.327, 11.202], [7.049, 5.214, 12.117], [8.219, 6.409, 2.738], [7.762, 6.451, 9.659], [9.71, 8.235, 4.8], [10.328, 8.36, 11.471], [14.739, 6.615, 5.914], [14.907, 12.505, 11.376], [1.095, 5.673, 13.21], [6.772, 12.412, 5.061], [12.745, 11.203, 5.473], [3.52, 10.096, 7.904], [1.122, 10.998, 6.786], [3.219, 14.8, 1.616], [7.678, 12.206, 8.442], [9.464, 11.536, 4.994], [8.825, 12.348, 10.998], [7.306, 9.053, 2.007], [1.257, 7.162, 1.923], [14.047, 4.36, 7.488], [5.77, 6.979, 5.528], [11.075, 12.876, 1.653], [13.568, 2.417, 4.127], [7.247, 7.346, 13.86], [4.577, 4.491, 3.04], [13.05, 6.124, 14.36], [0.381, 4.714, 3.237], [10.037, 7.078, 14.073], [13.312, 3.213, 12.023], [4.347, 9.096, 13.301], [8.609, 1.006, 13.679], [4.714, 3.035, 10.217], [7.836, 8.413, 6.945], [10.164, 9.743, 8.584], [11.303, 2.734, 2.189], [10.15, 0.464, 9.757], [8.906, 14.679, 2.264], [12.747, 1.18, 0.165], [2.017, 11.13, 0.924], [6.111, 12.508, 14.27], [0.255, 14.659, 13.844], [1.628, 9.437, 13.864], [4.975, 3.04, 14.492], [6.555, 14.267, 12.204]]}}, "structure_relaxed_by_dft": {"cubic_cell_side_angstrom": 15.331, "positions_angstrom": {"Ge": [[12.233, 12.359, 13.153], [15.108, 1.897, 2.207], [4.862, 1.103, 6.637], [12.388, 10.107, 12.131], [8.113, 10.232, 12.216], [5.554, 8.764, 3.807]], "P": [[2.305, 10.177, 10.641], [6.379, 1.802, 1.375], [14.992, 4.618, 11.106], [12.727, 6.367, 9.167], [5.136, 2.205, 3.174], [3.347, 7.027, 10.685], [1.655, 8.229, 11.519], [0.417, 7.58, 9.777], [1.857, 5.912, 9.425], [7.887, 3.272, 2.027], [14.07, 6.623, 10.869], [6.807, 5.126, 1.455]], "Te": [[10.528, 1.97, 7.816], [1.989, 3.199, 1.87], [3.209, 13.729, 15.013], [10.089, 3.873, 4.71], [0.21, 14.622, 2.128], [9.831, 12.19, 14.052], [3.117, 3.081, 6.576], [6.736, 9.158, 9.993], [6.808, 1.517, 4.903], [10.128, 14.52, 6.041], [14.504, 14.643, 6.865], [11.148, 4.892, 10.381], [13.851, 12.088, 15.183], [2.493, 6.486, 7.036], [4.229, 11.342, 11.993], [3.563, 5.261, 12.497], [11.84, 13.622, 7.995], [0.373, 2.003, 13.752], [12.84, 6.346, 1.544], [11.526, 6.02, 5.637], [14.3, 1.24, 8.882], [12.93, 14.266, 3.424], [8.147, 3.41, 8.075], [6.397, 0.929, 8.871], [5.018, 4.635, 8.147], [1.453, 0.619, 5.368], [2.118, 14.653, 11.257], [1.597, 9.649, 4.794], [3.436, 14.246, 6.495], [1.571, 1.576, 9.714], [13.674, 9.115, 14.195], [11.691, 8.812, 1.926], [12.041, 9.171, 6.707], [4.232, 7.824, 1.711], [9.745, 3.226, 0.317], [4.493, 10.909, 4.871], [6.701, 12.984, 2.233], [14.07, 9.801, 3.256], [4.457, 0.994, 13.192], [5.06, 13.587, 9.17], [13.125, 14.433, 11.836], [13.456, 10.288, 9.752], [8.792, 2.311, 11.619], [6.709, 5.48, 12.287], [8.636, 6.695, 2.452], [7.681, 6.524, 9.802], [9.983, 8.384, 4.846], [10.294, 8.496, 11.634], [15.27, 7.246, 6.268], [0.34, 11.711, 10.716], [0.703, 5.213, 13.331], [6.918, 12.708, 5.026], [13.012, 11.72, 4.945], [3.309, 10.192, 8.367], [1.121, 11.28, 7.0], [3.238, 0.162, 1.772], [7.441, 12.371, 8.567], [9.63, 11.971, 4.862], [8.994, 12.568, 11.013], [7.555, 9.243, 2.102], [1.467, 7.374, 1.964], [14.017, 4.921, 7.53], [6.236, 6.894, 5.499], [11.257, 13.329, 1.217], [14.002, 2.512, 4.457], [7.015, 7.692, 13.875], [4.934, 4.744, 3.093], [12.808, 6.36, 14.069], [1.038, 5.206, 3.61], [9.905, 7.216, 14.157], [12.979, 3.178, 11.666], [4.179, 9.268, 13.889], [8.754, 0.968, 14.079], [4.828, 2.921, 10.407], [8.036, 8.485, 7.114], [10.281, 10.05, 8.645], [11.612, 2.548, 2.738], [10.32, 0.361, 10.13], [8.82, 14.711, 1.877], [13.55, 2.551, 0.165], [2.406, 11.659, 1.392], [6.245, 12.333, 14.011], [0.221, 14.394, 13.486], [1.563, 9.999, 14.722], [5.211, 3.097, 14.87], [6.803, 14.545, 12.415]]}}, "run_times": ["melt and quench on a learned NEP in LAMMPS, and an anneal on PET-MAD-S 1.6, 6 runs (97 to 104 atoms): 768 to 902 s each on 4 vCPUs (AMD EPYC).", "r²SCAN+rVV10 relaxation in VASP, 6 runs (97 to 104 atoms): 1,211 to 4,427 s each on 16 vCPUs (AMD EPYC, Intel Xeon).", "a step, with no result, 4 runs: 92 to 190 s each on 16 vCPUs (AMD EPYC, Intel Xeon).", "r²SCAN+rVV10 elastic constants in VASP, 6 runs (97 to 104 atoms): 1,507 to 2,444 s each on 16 vCPUs (AMD EPYC, Intel Xeon).", "HSE06 levels in VASP, 4 runs (97 to 104 atoms): 173 to 297 s each on 16 vCPUs (AMD EPYC).", "r²SCAN optical spectrum in VASP, 4 runs (97 to 104 atoms): 536 to 1,038 s each on 16 vCPUs (AMD EPYC)."]}